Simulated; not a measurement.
{"material": "amorphous Hf₇₂La₂₀Al₈ oxide", "family": "amorphous high-κ oxides", "design": {"base": "Hf", "second": "La", "second_percent": 20, "third": "Al", "third_percent": 8, "fourth": null, "fourth_percent": 0, "nitrogen": 0}, "nominal_atomic_percent": {"Al": 2.8, "Hf": 25.17, "La": 6.99, "O": 65.03}, "method": "The learned potential PET-MAD-S 1.6 cooled 6 melts of about 101 atoms (starting temperature 4300 to 4500 K) at 96 to 98 K/ps, with its pressure corrected to DFT's, to 45% of their starting temperature, and then to 300 K in a few ps. r²SCAN+rVV10 then relaxed each glass's atoms and volume at 0 K. Springs kept the hot anions from pairing. So fast a quench leaves more disorder than a real glass has, and the composition may really crystallise or unmix. VASP then calculated the cells in r²SCAN+rVV10 at one k-point, without spin. A cell counts as relaxed if no force is over 0.15 eV/Å. A learned potential proposes how the ions follow a strain or a field, and directions in which it slides are pinned. That can leave one cell's modulus a fifth too high. The moduli are Voigt's averages, an upper bound. Neighbours are counted within 1.32 times the cation's usual distance to its three nearest anions, and their means are over the cations. The mean bond length averages each kind of bond's median. The formation energy is from the elements' crystals and molecules, whose runs had their own cutoff and k-meshes, with no correction. The electrons' responses are plain r²SCAN's. The spectrum is of independent electrons on a finer mesh, with the empty bands raised by HSE06's shift. Tauc's line is fitted where α is 30,000 to 200,000 per cm, and no gap is given where it ends well below the cells' lowest transitions. The index is at 633 nm, from ε∞ in a finite field, with that spectrum's dispersion.", "check_against_measurements": {"summary": "Against measurements on dense films and bulk glasses of oxides and oxynitrides, this method's mean error, and its root-mean-square error in a change, were: density 1% low and 5% (45 cases); Young's modulus 18% low and 21% (29 cases); index 1% high and 3% (34 cases); dielectric constant κ 3% low and 37% (76 cases); Tauc gap 13% low and 23% (31 cases, and 1 with no value). Over amorphous materials of all sorts, they were 1% high and 2% for 50 bond lengths, and 1% high and 13% for 53 coordination numbers. No formation energy or thermal conductivity was compared.", "properties": {"density": {"bar": "met", "least_change_taken_as_resolved": "12%"}, "Young's modulus": {"bar": "missed, with an error in a change of 21% (23% among films), against a bar of 11% and 64% for predicting no change", "least_change_taken_as_resolved": "26%"}, "refractive index": {"bar": "missed, with an error in a change of 4.1% among films, against a bar of 3.5% and 19% for predicting no change", "least_change_taken_as_resolved": "7%"}, "dielectric constant κ": {"bar": "missed, with an error in a change of 37% (45% among films), against a bar of 15% and 90% for predicting no change", "least_change_taken_as_resolved": "57%"}, "Tauc gap": {"bar": "missed, with an error in a change of 23%, against a bar of 9% and 39% for predicting no change", "least_change_taken_as_resolved": "26%"}, "mean bond length": {"bar": "missed, with an error in a change of 2.7% among films, against a bar of 2% and 22% for predicting no change", "least_change_taken_as_resolved": "4%"}, "mean coordination number": {"bar": "missed, with an error in a change of 13% (15% among films), against a bar of 10% and 69% for predicting no change", "least_change_taken_as_resolved": "17%"}}}, "density_g_per_cm3": {"mean": 8.289, "standard_error": 0.054, "cells": 6}, "youngs_modulus_gpa": {"mean": 136.72, "standard_error": 5.486, "cells": 6}, "refractive_index": {"mean": 2.039, "standard_error": 0.006, "cells": 4}, "static_dielectric_constant": {"mean": 18.282, "standard_error": 0.365, "cells": 4}, "tauc_gap_ev": {"mean": 5.583, "standard_error": 0.045, "cells": 4}, "mean_coordination": {"mean": 6.373, "standard_error": 0.049, "cells": 6}, "mean_bond_length_angstrom": {"mean": 2.187, "standard_error": 0.005, "cells": 6}, "formation_energy_ev_per_atom": {"mean": -3.718, "standard_error": 0.006, "cells": 6}, "reuss_lower_bound_on_youngs_modulus_gpa": 129.96, "neighbours": {"Al": {"O": {"number": 4.294, "median_distance_angstrom": 1.787}}, "Hf": {"O": {"number": 6.237, "median_distance_angstrom": 2.099}}, "La": {"O": {"number": 7.674, "median_distance_angstrom": 2.53}}, "O": {"Al": {"number": 0.185, "median_distance_angstrom": 1.787}, "Hf": {"number": 2.406, "median_distance_angstrom": 2.099}, "La": {"number": 0.838, "median_distance_angstrom": 2.53}}}, "spectrum": {"note": "Near and below the gap it includes the defect states that so fast a quench leaves.", "photon_energy_ev": [4.6, 5.1, 5.6, 6.1, 6.6, 7.1, 7.6, 8.1, 8.6], "epsilon_2": [0.0, 0.0, 0.042, 0.393, 1.406, 2.902, 4.181, 4.819, 5.041]}, "notes_on_the_results": {"remarks": ["HSE06's highest filled and lowest empty levels at Γ, which may be a defect's, lie 5.75, 5.39, 5.43, 5.17 eV apart in the cells. It puts the six levels on each side of the gap 1.15 eV further apart, on average, than r²SCAN does.", "Tauc's line is fitted to the cells' mean r²SCAN spectrum of independent electrons, raised by that much, where α is 30,000 to 200,000 cm⁻¹. α first reaches 10,000 cm⁻¹ at 5.75 eV and 100,000 cm⁻¹ at 6.35 eV.", "The cells' own indices are 2.049, 2.048, 2.037, 2.023, and those cells' mean density is 8.226 g/cm³."]}, "run_times": ["melt and quench on the learned potential PET-MAD-S 1.6 (with VASP's single points, to correct its pressure), 6 runs (100 to 103 atoms): 3,678 to 6,504 s each on 4 vCPUs (AMD EPYC, Intel Xeon).", "r²SCAN+rVV10 relaxation in VASP, 6 runs (100 to 103 atoms): 396 to 1,614 s each on 16 vCPUs (AMD EPYC, Intel Xeon).", "r²SCAN response to a field in VASP, 4 runs (100 to 103 atoms): 1,484 to 3,148 s each on 16 vCPUs (AMD EPYC, Intel Xeon).", "r²SCAN+rVV10 force constants in VASP, 4 runs (100 to 103 atoms): 1,152 to 2,073 s each on 16 vCPUs (AMD EPYC).", "r²SCAN+rVV10 elastic constants in VASP, 6 runs (100 to 103 atoms): 1,629 to 3,327 s each on 16 vCPUs (AMD EPYC, Intel Xeon).", "HSE06 levels in VASP, 4 runs (100 to 103 atoms): 269 to 629 s each on 16 vCPUs (AMD EPYC, Intel Xeon).", "r²SCAN optical spectrum in VASP, 4 runs (100 to 103 atoms): 778 to 1,107 s each on 16 vCPUs (AMD EPYC, Intel Xeon)."]}